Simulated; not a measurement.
{"material": "amorphous GaYO₃ on Si", "family": "amorphous insulators on silicon, germanium and other cubic channels", "design": {"channel": "Si", "host": "Ga", "guest": "Y", "share": 0.5, "nitrogen": 0}, "what": "one periodic stack of amorphous GaYO₃ and Si(001), with two interfaces", "formula": "Ga24Y24O88Si88", "method": "A stack is periodic, with two abrupt interfaces on Si(001), and has no native oxide, interlayer, hydrogen or fixed charge. The insulator has just enough extra anions to take the electrons of the faces' cut bonds. The insulator was melted and quenched between the faces by the learned potential PET-MAD, with every mass set to 25 u, under restraints that keep the channel whole, its back bonds free of anions, the anions apart and the film unpolarised. Then r²SCAN relaxed it for up to about eight steps at one k-point, with the channel's inner planes held, and lined up the two sides by the potentials at their atoms. The insulator's edges are medians over 6 cells of the glass alone, which PET-MAD quenched and r²SCAN relaxed. They are from PBE0 with 1/ε∞ of exact exchange, in one snapshot of PET-MAD's zero-point and 300 K vibrations. The channel's edges are HSE06's at r²SCAN's lattice, with the valence edge raised as spin–orbit coupling raises r²SCAN's. The code is our DFT code, but for the channel's lattice and spin–orbit shift and the glass's ε∞, which are VASP's.", "check_against_measurements": {"summary": "This method failed its check, against internal photoemission from one group on 12 channels and photoemission from seven groups on silicon. Between channels, a change in the insulator's conduction edge over the channel's valence edge was 0.68 eV off (root mean square), where 0.5 was allowed and predicting no change gives 0.70. A change of insulator was 0.69 eV off for electrons, against 0.64, and 0.87 for holes, against 0.92. Without silica, both were about twice as far off as predicting no change. Against internal photoemission, the conduction edges of insulators other than silica lay 0.5 eV too low on silicon, on average, and 0.5 eV too high on germanium. Barriers for holes were 0.7 eV too high on average, and Al₂O₃'s and HfO₂'s on silicon 0.9 to 2.3 eV too high. Nine of the alloy channels weren't compared, SiGe among them. The channel's gap, which the barrier for electrons subtracts, is unchecked, as are the density, the permittivity and the bonds.", "properties": {}}, "caveats": ["The potential feels no long-range field, and it sets where the ions near the interface end up, and so the interface's dipole. Melting eight pairs again in r²SCAN moved their mean barriers by up to 0.7 eV, and the standard errors leave that out.", "A stack has a gap if r²SCAN gives it over 0.3 eV at its one k-point. The others are averaged in, and the mean is unsound if they are the majority.", "By our own rule, a cell is partly crystallised if its cations' strongest Bragg peak is over half a perfect crystal's. Glassy ones have 0.15 to 0.4 of it, and some lie between.", "The hybrid's gaps of these glasses can miss those of real films by about 2 eV either way. Silica's is 9.9 eV against a measured 8.9 (Afanas'ev and Stesmans, 2000)."], "against_photoemission": "This very pair wasn't compared. In the check's Y₂O₃ on Si, the insulator's conduction edge over the channel's valence edge is 0.13 eV below the median of 2 series of measurements (whose values span 0.4 eV), and the barrier for holes is 0.14 eV below the median of 2 series of measurements (whose values span 0.8 eV). This design may miss by another amount.", "this_stack": {"electron_barrier_ev": 0.905, "hole_barrier_ev": 3.4, "r2scan_gap_at_one_k_point_ev": 1.197}, "mean_of_all_stacks": {"electron_barrier_ev": 1.04, "hole_barrier_ev": 3.266, "percent_with_a_gap": 90.0}, "partly_crystallised": false, "strongest_bragg_peak_of_the_cations": 0.183, "mean_atom_of_the_channel_faces": {"bonds_to_insulator_anions": 2.0, "bonds_to_insulator_cations": 0.062, "bonds_along_the_face": 0.0, "share_with_under_four_bonds": 0.0}, "largest_force_left_ev_angstrom": 0.087, "quench_ps": 14.4, "structure_from_learned_potential": {"lattice_angstrom": [[10.88, 0.0, 0.0], [0.0, 10.88, 0.0], [0.0, 0.0, 32.404]], "sites_fractional": [["Si", 0.0293, 0.0258, 0.4174], ["Si", 0.2521, 0.2189, 0.4238], ["Si", 0.0102, 0.5184, 0.4195], ["Si", 0.2212, 0.7249, 0.417], ["Si", 0.5217, 0.0183, 0.4202], ["Si", 0.7231, 0.2358, 0.4183], ["Si", 0.5309, 0.528, 0.4297], ["Si", 0.7504, 0.7272, 0.4216], ["Si", 0.135, 0.3717, 0.384], ["Si", 0.3797, 0.1193, 0.3762], ["Si", 0.1253, 0.8751, 0.3757], ["Si", 0.38, 0.6199, 0.3829], ["Si", 0.6173, 0.3825, 0.3803], ["Si", 0.8754, 0.1295, 0.3786], ["Si", 0.6347, 0.8724, 0.3816], ["Si", 0.8727, 0.6182, 0.3748], ["Si", 0.0039, 0.2562, 0.3379], ["Si", 0.252, 0.9987, 0.3346], ["Si", 0.9971, 0.7497, 0.335], ["Si", 0.2531, 0.4978, 0.3385], ["Si", 0.4995, 0.253, 0.3363], ["Si", 0.7519, 0.9993, 0.3369], ["Si", 0.5004, 0.7517, 0.3388], ["Si", 0.746, 0.4951, 0.3352], ["Si", 0.125, 0.125, 0.2938], ["Si", 0.375, 0.375, 0.2938], ["Si", 0.125, 0.625, 0.2938], ["Si", 0.375, 0.875, 0.2938], ["Si", 0.625, 0.125, 0.2938], ["Si", 0.875, 0.375, 0.2938], ["Si", 0.625, 0.625, 0.2938], ["Si", 0.875, 0.875, 0.2938], ["Si", 0.0, 0.0, 0.2518], ["Si", 0.25, 0.25, 0.2518], ["Si", 0.0, 0.5, 0.2518], ["Si", 0.25, 0.75, 0.2518], ["Si", 0.5, 0.0, 0.2518], ["Si", 0.75, 0.25, 0.2518], ["Si", 0.5, 0.5, 0.2518], ["Si", 0.75, 0.75, 0.2518], ["Si", 0.125, 0.375, 0.2098], ["Si", 0.375, 0.125, 0.2098], ["Si", 0.125, 0.875, 0.2098], ["Si", 0.375, 0.625, 0.2098], ["Si", 0.625, 0.375, 0.2098], ["Si", 0.875, 0.125, 0.2098], ["Si", 0.625, 0.875, 0.2098], ["Si", 0.875, 0.625, 0.2098], ["Si", 0.0, 0.25, 0.1679], ["Si", 0.25, 0.0, 0.1679], ["Si", 0.0, 0.75, 0.1679], ["Si", 0.25, 0.5, 0.1679], ["Si", 0.5, 0.25, 0.1679], ["Si", 0.75, 0.0, 0.1679], ["Si", 0.5, 0.75, 0.1679], ["Si", 0.75, 0.5, 0.1679], ["Si", 0.125, 0.125, 0.1259], ["Si", 0.375, 0.375, 0.1259], ["Si", 0.125, 0.625, 0.1259], ["Si", 0.375, 0.875, 0.1259], ["Si", 0.625, 0.125, 0.1259], ["Si", 0.875, 0.375, 0.1259], ["Si", 0.625, 0.625, 0.1259], ["Si", 0.875, 0.875, 0.1259], ["Si", 0.9987, 0.0002, 0.0828], ["Si", 0.2503, 0.2489, 0.0812], ["Si", 0.0078, 0.4911, 0.084], ["Si", 0.2506, 0.7465, 0.0834], ["Si", 0.4978, 0.0014, 0.0849], ["Si", 0.7492, 0.2512, 0.084], ["Si", 0.5005, 0.4995, 0.0815], ["Si", 0.7488, 0.7485, 0.0837], ["Si", 0.1257, 0.3686, 0.0356], ["Si", 0.3787, 0.123, 0.0402], ["Si", 0.1206, 0.8687, 0.0418], ["Si", 0.3745, 0.624, 0.0385], ["Si", 0.6259, 0.3708, 0.0398], ["Si", 0.8707, 0.1258, 0.0412], ["Si", 0.6153, 0.8718, 0.0433], ["Si", 0.8738, 0.6113, 0.0458], ["Si", 0.9694, 0.2645, 0.9945], ["Si", 0.2639, 0.9779, 0.0022], ["Si", 0.0083, 0.7176, 0.004], ["Si", 0.2368, 0.5157, 0.9943], ["Si", 0.5239, 0.227, 0.9963], ["Si", 0.7228, 0.0128, 0.0036], ["Si", 0.4741, 0.7756, 0.9968], ["Si", 0.7707, 0.4791, 0.9993], ["O", 0.3769, 0.4799, 0.7521], ["O", 0.9704, 0.9746, 0.4602], ["O", 0.9969, 0.2, 0.9489], ["O", 0.529, 0.7426, 0.9521], ["Y", 0.331, 0.8883, 0.5093], ["Ga", 0.069, 0.6445, 0.9272], ["Ga", 0.0455, 0.8683, 0.8772], ["Ga", 0.1035, 0.7914, 0.6568], ["O", 0.2759, 0.6938, 0.8326], ["O", 0.9698, 0.4618, 0.5869], ["O", 0.2666, 0.7319, 0.6555], ["Y", 0.3661, 0.2915, 0.7708], ["Y", 0.8593, 0.1051, 0.4982], ["O", 0.1132, 0.2186, 0.5977], ["O", 0.6809, 0.4386, 0.7523], ["O", 0.2439, 0.7768, 0.4629], ["Y", 0.3504, 0.9161, 0.6922], ["Ga", 0.8628, 0.5971, 0.6657], ["O", 0.3843, 0.8239, 0.5701], ["O", 0.2555, 0.9469, 0.7924], ["O", 0.9451, 0.7293, 0.9579], ["O", 0.7053, 0.2176, 0.6876], ["O", 0.5756, 0.0839, 0.6045], ["O", 0.6221, 0.7966, 0.8732], ["O", 0.9097, 0.4198, 0.8228], ["Y", 0.3911, 0.3725, 0.9035], ["O", 0.4623, 0.5577, 0.8823], ["O", 0.5273, 0.0306, 0.8209], ["O", 0.1158, 0.9086, 0.6994], ["O", 0.7675, 0.6896, 0.7025], ["Ga", 0.1404, 0.1342, 0.9236], ["O", 0.3359, 0.2378, 0.4639], ["O", 0.1915, 0.1996, 0.7984], ["O", 0.2807, 0.4896, 0.9477], ["O", 0.6572, 0.6027, 0.8087], ["O", 0.8688, 0.4235, 0.6693], ["O", 0.8942, 0.3096, 0.7475], ["O", 0.1354, 0.1237, 0.4325], ["O", 0.7693, 0.8639, 0.7769], ["Y", 0.4841, 0.164, 0.5043], ["O", 0.9266, 0.7271, 0.5453], ["O", 0.4047, 0.7715, 0.7441], ["Ga", 0.7193, 0.2775, 0.7429], ["O", 0.1425, 0.9087, 0.5249], ["O", 0.6817, 0.1012, 0.5271], ["O", 0.8016, 0.6573, 0.6169], ["O", 0.1592, 0.7732, 0.9073], ["Y", 0.0825, 0.6071, 0.8191], ["O", 0.6192, 0.1324, 0.4358], ["O", 0.0232, 0.1791, 0.677], ["O", 0.1931, 0.0395, 0.9648], ["O", 0.3902, 0.9343, 0.8841], ["O", 0.3687, 0.0588, 0.5479], ["Y", 0.0214, 0.7886, 0.4868], ["O", 0.2529, 0.2201, 0.8955], ["O", 0.0436, 0.8747, 0.6129], ["O", 0.7478, 0.1663, 0.7879], ["Ga", 0.9849, 0.3302, 0.7016], ["O", 0.9544, 0.4915, 0.465], ["O", 0.8184, 0.2227, 0.6022], ["O", 0.1202, 0.6188, 0.9847], ["O", 0.6088, 0.3845, 0.6236], ["O", 0.901, 0.6313, 0.7823], ["Ga", 0.4297, 0.9773, 0.598], ["O", 0.6382, 0.6331, 0.4353], ["Y", 0.9527, 0.2158, 0.8052], ["O", 0.5405, 0.2125, 0.7459], ["Y", 0.6919, 0.8452, 0.6634], ["Ga", 0.8581, 0.3992, 0.4976], ["Ga", 0.3993, 0.7245, 0.6163], ["O", 0.0997, 0.6387, 0.4306], ["Ga", 0.7965, 0.5014, 0.7885], ["O", 0.8531, 0.933, 0.6944], ["O", 0.8357, 0.7681, 0.4589], ["O", 0.4652, 0.5829, 0.5937], ["Ga", 0.9034, 0.8588, 0.5809], ["Y", 0.8525, 0.0588, 0.9104], ["O", 0.3611, 0.8721, 0.9862], ["Y", 0.5389, 0.5997, 0.7458], ["Y", 0.1434, 0.0263, 0.5792], ["O", 0.7794, 0.9424, 0.964], ["O", 0.4373, 0.2186, 0.6541], ["O", 0.9395, 0.2731, 0.5241], ["Y", 0.3166, 0.0872, 0.8455], ["O", 0.5013, 0.4835, 0.4761], ["O", 0.2894, 0.0163, 0.6306], ["O", 0.4324, 0.2654, 0.8362], ["Ga", 0.7411, 0.0724, 0.5807], ["Ga", 0.1795, 0.0663, 0.7607], ["O", 0.4611, 0.983, 0.4647], ["O", 0.1529, 0.6794, 0.7572], ["Y", 0.3663, 0.7357, 0.8928], ["Ga", 0.2769, 0.777, 0.783], ["Ga", 0.8679, 0.5821, 0.5703], ["O", 0.8713, 0.3751, 0.9794], ["O", 0.6598, 0.3907, 0.8722], ["Ga", 0.6179, 0.5546, 0.8628], ["O", 0.01, 0.057, 0.7581], ["Ga", 0.7567, 0.3181, 0.6445], ["Ga", 0.4718, 0.4842, 0.6422], ["O", 0.478, 0.2854, 0.9539], ["O", 0.7606, 0.4956, 0.5323], ["Y", 0.6381, 0.0025, 0.7669], ["O", 0.728, 0.5563, 0.9604], ["O", 0.4909, 0.6004, 0.6814], ["O", 0.1411, 0.3854, 0.7057], ["O", 0.4895, 0.8524, 0.6406], ["Y", 0.9325, 0.7827, 0.7388], ["O", 0.8572, 0.217, 0.8672], ["O", 0.0677, 0.0361, 0.8823], ["O", 0.0167, 0.6627, 0.6805], ["Y", 0.2281, 0.2416, 0.6591], ["Ga", 0.9733, 0.2967, 0.5804], ["Y", 0.798, 0.7616, 0.8328], ["O", 0.3164, 0.4294, 0.6518], ["Ga", 0.5424, 0.1537, 0.6919], ["Y", 0.6388, 0.211, 0.8455], ["O", 0.7758, 0.6095, 0.8815], ["Ga", 0.5549, 0.9488, 0.8718], ["O", 0.0132, 0.7868, 0.8291], ["O", 0.918, 0.0172, 0.5554], ["Y", 0.2483, 0.5582, 0.7037], ["Y", 0.8584, 0.42, 0.8901], ["Y", 0.5572, 0.4903, 0.5403], ["O", 0.5565, 0.9868, 0.7031], ["O", 0.0358, 0.5331, 0.8886], ["Ga", 0.986, 0.0326, 0.7008], ["O", 0.6292, 0.1212, 0.9869], ["O", 0.7799, 0.2838, 0.4625], ["O", 0.8728, 0.8701, 0.8889], ["O", 0.4924, 0.3084, 0.5532], ["O", 0.7585, 0.9148, 0.604], ["O", 0.2889, 0.1195, 0.7194], ["Ga", 0.518, 0.2436, 0.6043], ["O", 0.6595, 0.0672, 0.8916], ["Y", 0.7351, 0.7456, 0.9334]]}, "structure_after_r2scan": {"lattice_angstrom": [[10.88, 0.0, 0.0], [0.0, 10.88, 0.0], [0.0, 0.0, 32.404]], "sites_fractional": [["Si", 0.0285, 0.0307, 0.4171], ["Si", 0.2512, 0.223, 0.4225], ["Si", 0.0118, 0.5229, 0.419], ["Si", 0.2216, 0.7302, 0.4169], ["Si", 0.522, 0.0237, 0.4194], ["Si", 0.7234, 0.2412, 0.4173], ["Si", 0.5318, 0.5313, 0.4286], ["Si", 0.7512, 0.7296, 0.4207], ["Si", 0.1352, 0.3753, 0.3839], ["Si", 0.3791, 0.122, 0.3757], ["Si", 0.1239, 0.8783, 0.3757], ["Si", 0.3799, 0.6237, 0.3831], ["Si", 0.6171, 0.3859, 0.3795], ["Si", 0.8756, 0.1329, 0.3782], ["Si", 0.6346, 0.8755, 0.3819], ["Si", 0.8733, 0.6201, 0.3744], ["Si", 0.0053, 0.2582, 0.3375], ["Si", 0.2523, 0.9997, 0.3344], ["Si", 0.998, 0.7506, 0.3347], ["Si", 0.2542, 0.4999, 0.3383], ["Si", 0.5002, 0.2538, 0.3357], ["Si", 0.7523, 0.0007, 0.3368], ["Si", 0.5017, 0.7533, 0.3387], ["Si", 0.7474, 0.4968, 0.3346], ["Si", 0.125, 0.125, 0.2938], ["Si", 0.375, 0.375, 0.2938], ["Si", 0.125, 0.625, 0.2938], ["Si", 0.375, 0.875, 0.2938], ["Si", 0.625, 0.125, 0.2938], ["Si", 0.875, 0.375, 0.2938], ["Si", 0.625, 0.625, 0.2938], ["Si", 0.875, 0.875, 0.2938], ["Si", 0.0, 0.0, 0.2518], ["Si", 0.25, 0.25, 0.2518], ["Si", 0.0, 0.5, 0.2518], ["Si", 0.25, 0.75, 0.2518], ["Si", 0.5, 0.0, 0.2518], ["Si", 0.75, 0.25, 0.2518], ["Si", 0.5, 0.5, 0.2518], ["Si", 0.75, 0.75, 0.2518], ["Si", 0.125, 0.375, 0.2098], ["Si", 0.375, 0.125, 0.2098], ["Si", 0.125, 0.875, 0.2098], ["Si", 0.375, 0.625, 0.2098], ["Si", 0.625, 0.375, 0.2098], ["Si", 0.875, 0.125, 0.2098], ["Si", 0.625, 0.875, 0.2098], ["Si", 0.875, 0.625, 0.2098], ["Si", 0.0, 0.25, 0.1679], ["Si", 0.25, 0.0, 0.1679], ["Si", 0.0, 0.75, 0.1679], ["Si", 0.25, 0.5, 0.1679], ["Si", 0.5, 0.25, 0.1679], ["Si", 0.75, 0.0, 0.1679], ["Si", 0.5, 0.75, 0.1679], ["Si", 0.75, 0.5, 0.1679], ["Si", 0.125, 0.125, 0.1259], ["Si", 0.375, 0.375, 0.1259], ["Si", 0.125, 0.625, 0.1259], ["Si", 0.375, 0.875, 0.1259], ["Si", 0.625, 0.125, 0.1259], ["Si", 0.875, 0.375, 0.1259], ["Si", 0.625, 0.625, 0.1259], ["Si", 0.875, 0.875, 0.1259], ["Si", 0.9992, 0.0001, 0.0832], ["Si", 0.2504, 0.2491, 0.0814], ["Si", 0.0059, 0.4927, 0.0837], ["Si", 0.2494, 0.7478, 0.0835], ["Si", 0.4969, 0.0024, 0.0852], ["Si", 0.7486, 0.2525, 0.0839], ["Si", 0.5001, 0.5005, 0.0818], ["Si", 0.7484, 0.7491, 0.0839], ["Si", 0.1252, 0.3693, 0.0358], ["Si", 0.379, 0.1244, 0.0402], ["Si", 0.1217, 0.8719, 0.0415], ["Si", 0.3735, 0.6256, 0.039], ["Si", 0.6261, 0.375, 0.0395], ["Si", 0.87, 0.1238, 0.0419], ["Si", 0.6145, 0.8722, 0.044], ["Si", 0.8723, 0.6142, 0.0449], ["Si", 0.9687, 0.2623, 0.9964], ["Si", 0.2666, 0.9789, 0.0019], ["Si", 0.0081, 0.7222, 0.0041], ["Si", 0.2344, 0.5191, 0.9952], ["Si", 0.5246, 0.2302, 0.9973], ["Si", 0.7196, 0.0145, 0.0044], ["Si", 0.4739, 0.7765, 0.9979], ["Si", 0.7734, 0.4799, 0.9983], ["O", 0.3639, 0.493, 0.7517], ["O", 0.9682, 0.9817, 0.4602], ["O", 0.9937, 0.1965, 0.9505], ["O", 0.5338, 0.7399, 0.9541], ["Y", 0.3298, 0.9001, 0.5078], ["Ga", 0.0692, 0.6531, 0.927], ["Ga", 0.0472, 0.8839, 0.8784], ["Ga", 0.1055, 0.8064, 0.6546], ["O", 0.2713, 0.7088, 0.8305], ["O", 0.969, 0.4753, 0.5848], ["O", 0.2691, 0.7497, 0.6543], ["Y", 0.3595, 0.3017, 0.7696], ["Y", 0.8561, 0.1156, 0.4965], ["O", 0.114, 0.2346, 0.5968], ["O", 0.6742, 0.4612, 0.7521], ["O", 0.2454, 0.7826, 0.4629], ["Y", 0.3536, 0.9323, 0.6915], ["Ga", 0.8727, 0.61, 0.662], ["O", 0.3884, 0.8381, 0.5683], ["O", 0.2443, 0.9646, 0.7905], ["O", 0.9453, 0.7388, 0.9578], ["O", 0.7033, 0.2353, 0.6868], ["O", 0.5755, 0.0983, 0.604], ["O", 0.6233, 0.8108, 0.8751], ["O", 0.8993, 0.437, 0.8231], ["Y", 0.3936, 0.3824, 0.9055], ["O", 0.4549, 0.5714, 0.8809], ["O", 0.5694, 0.0277, 0.8135], ["O", 0.0986, 0.9208, 0.6981], ["O", 0.7874, 0.7083, 0.6989], ["Ga", 0.1405, 0.1441, 0.9259], ["O", 0.334, 0.2448, 0.4629], ["O", 0.1803, 0.2179, 0.7975], ["O", 0.28, 0.493, 0.9488], ["O", 0.6502, 0.6242, 0.8079], ["O", 0.8681, 0.4376, 0.6667], ["O", 0.8913, 0.3391, 0.7464], ["O", 0.1363, 0.1264, 0.4325], ["O", 0.7871, 0.8747, 0.7766], ["Y", 0.4834, 0.1767, 0.5026], ["O", 0.9275, 0.7405, 0.5441], ["O", 0.3863, 0.7803, 0.7409], ["Ga", 0.7159, 0.3032, 0.741], ["O", 0.1421, 0.9204, 0.5244], ["O", 0.6799, 0.1114, 0.5267], ["O", 0.8023, 0.6706, 0.6147], ["O", 0.1598, 0.782, 0.9074], ["Y", 0.0756, 0.6195, 0.82], ["O", 0.6198, 0.1379, 0.4347], ["O", 0.0184, 0.1945, 0.6757], ["O", 0.1989, 0.0403, 0.9636], ["O", 0.3907, 0.9473, 0.8757], ["O", 0.3672, 0.0727, 0.5469], ["Y", 0.0216, 0.7971, 0.4854], ["O", 0.2479, 0.2394, 0.8982], ["O", 0.0432, 0.8901, 0.6115], ["O", 0.7521, 0.1925, 0.785], ["Ga", 0.9808, 0.3451, 0.7], ["O", 0.9557, 0.4962, 0.4645], ["O", 0.8182, 0.2355, 0.6013], ["O", 0.1186, 0.6229, 0.9845], ["O", 0.6075, 0.3976, 0.6228], ["O", 0.8989, 0.6473, 0.7831], ["Ga", 0.4304, 0.9923, 0.5966], ["O", 0.6391, 0.636, 0.4354], ["Y", 0.9478, 0.2406, 0.8047], ["O", 0.5379, 0.2381, 0.7442], ["Y", 0.6921, 0.8504, 0.6607], ["Ga", 0.8541, 0.4083, 0.4963], ["Ga", 0.3997, 0.7409, 0.6146], ["O", 0.1011, 0.6429, 0.4305], ["Ga", 0.7903, 0.5216, 0.7882], ["O", 0.8311, 0.9618, 0.6973], ["O", 0.837, 0.7702, 0.4582], ["O", 0.4666, 0.5978, 0.5941], ["Ga", 0.9041, 0.873, 0.5791], ["Y", 0.8335, 0.0755, 0.9125], ["O", 0.3636, 0.8737, 0.9848], ["Y", 0.5225, 0.6133, 0.7479], ["Y", 0.1451, 0.0417, 0.5776], ["O", 0.7716, 0.9451, 0.9636], ["O", 0.4336, 0.2323, 0.6529], ["O", 0.936, 0.2831, 0.5234], ["Y", 0.2876, 0.1027, 0.8475], ["O", 0.5026, 0.4865, 0.4756], ["O", 0.289, 0.0277, 0.6294], ["O", 0.4247, 0.2611, 0.8341], ["Ga", 0.741, 0.0852, 0.5798], ["Ga", 0.1699, 0.0853, 0.7591], ["O", 0.4618, 0.9923, 0.4645], ["O", 0.1387, 0.6974, 0.7567], ["Y", 0.3636, 0.752, 0.8901], ["Ga", 0.2642, 0.7949, 0.7815], ["Ga", 0.8666, 0.595, 0.5677], ["O", 0.8715, 0.3713, 0.9808], ["O", 0.6496, 0.4031, 0.8692], ["Ga", 0.6111, 0.569, 0.8612], ["O", 0.0012, 0.0803, 0.7563], ["Ga", 0.7558, 0.332, 0.6428], ["Ga", 0.4779, 0.5035, 0.6436], ["O", 0.4789, 0.2906, 0.955], ["O", 0.7576, 0.5067, 0.5312], ["Y", 0.6762, 0.0198, 0.7586], ["O", 0.7414, 0.5493, 0.9559], ["O", 0.5144, 0.6175, 0.6821], ["O", 0.1367, 0.4005, 0.7036], ["O", 0.4907, 0.8669, 0.6395], ["Y", 0.9362, 0.793, 0.738], ["O", 0.8536, 0.2286, 0.867], ["O", 0.0964, 0.0463, 0.8795], ["O", 0.0302, 0.6675, 0.6763], ["Y", 0.2255, 0.2612, 0.6581], ["Ga", 0.9729, 0.3098, 0.5788], ["Y", 0.7973, 0.7802, 0.8337], ["O", 0.3217, 0.4504, 0.6539], ["Ga", 0.539, 0.1716, 0.6915], ["Y", 0.6326, 0.2197, 0.8412], ["O", 0.7699, 0.623, 0.8799], ["Ga", 0.557, 0.9616, 0.866], ["O", 0.0111, 0.7982, 0.8315], ["O", 0.9167, 0.0315, 0.5544], ["Y", 0.2345, 0.5761, 0.7028], ["Y", 0.8469, 0.4349, 0.8911], ["Y", 0.5546, 0.5021, 0.5396], ["O", 0.5501, 0.0045, 0.7027], ["O", 0.0296, 0.5445, 0.8882], ["Ga", 0.974, 0.0496, 0.6995], ["O", 0.6308, 0.1257, 0.9867], ["O", 0.7749, 0.292, 0.4621], ["O", 0.8755, 0.8952, 0.889], ["O", 0.4909, 0.3203, 0.5524], ["O", 0.7597, 0.9272, 0.6032], ["O", 0.2821, 0.137, 0.7186], ["Ga", 0.5161, 0.2574, 0.6035], ["O", 0.6467, 0.0863, 0.891], ["Y", 0.7323, 0.7513, 0.9342]]}, "definitions": "The barrier for holes is the channel's valence edge less the insulator's, and that for electrons is the insulator's conduction edge less the channel's. By our own rule, the glass's valence edge passes over one filled level for every 20 anions, which in oxides usually puts it 0.2 to 0.7 eV under the highest, and with nitrogen can put it further. Its conduction edge passes over up to as many empty levels that are spread over fewer than ten atoms.", "run_times": ["r²SCAN and HSE06 on the channel's crystal in our DFT code (8 atoms): 26 s on 16 vCPUs (Intel Xeon).", "melt, quench and vibrations of the glass with PET-MAD, 6 runs (110 atoms): 2,255 to 2,352 s each on 4 vCPUs (AMD EPYC).", "r²SCAN relaxation of the glass in our DFT code, 6 runs (110 atoms): 158 to 882 s each on 16 vCPUs (AMD EPYC, Intel Xeon).", "levels of the glass in our DFT code, once with HSE06 and twice with dielectric-dependent PBE0, 6 runs (110 atoms): 280 to 1,529 s each on 16 vCPUs (AMD EPYC, Intel Xeon).", "melt and quench of the insulator on the channel with PET-MAD, 10 runs (224 atoms): 629 to 1,837 s each on 16 vCPUs (AMD EPYC, Intel Xeon).", "r²SCAN relaxation of the stack in our DFT code, 10 runs (224 atoms): 100 to 300 s each on 16 vCPUs (AMD EPYC, Intel Xeon)."]}